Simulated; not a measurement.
{"title": "On bare anatase TiO₂(101), TaCl₅ converts the oxide: one Ti atom leaves with Cl ligands, and the rest of the reagent stays", "sort": "conversion", "process": "A model of a step in thermal atomic layer etching. Materials and reagents are varied systematically, so this pair needn't be a known or workable etch.", "surface": "bare anatase TiO₂(101). The reacting atom is one of the top Ti atoms, chosen for its low coordination. It starts with 5 O as neighbours.", "notation": "Each energy is that of its equation's right side less the left, so it's negative where energy is released. What isn't in square brackets is a gas.", "series": [{"series": "On oxides, TaCl₅ converts the oxide: a metal atom leaves with Cl ligands, and the rest of the reagent stays", "what_changes": "the surface", "here": "bare anatase TiO₂(101)"}, {"series": "On bare anatase TiO₂(101), a reagent converts the oxide: one Ti atom leaves with Cl ligands, and the rest of the reagent stays", "what_changes": "the reagent", "here": "TaCl₅"}], "method": {"slab": "The slab was cut from the bulk crystal, with 4 corrugated layers, of which the lowest is held. Its back is bare and relaxed. For this record DFT relaxed all but the 48 held atoms of the slab's 192 (Ti₆₄O₁₂₈), in a periodic cell of 12.73 by 12.73 Å at 107° (1.55 nm²) that is 32.5 Å high.", "dft": "Plane-wave PAW DFT in our DFT code, with a cutoff of 570 eV (around which the plane waves fade out), the Γ point alone, Gaussian smearing of 0.02 eV and a dipole correction. Each gas is one molecule in a box, at the same cutoff. Structures were converged on r²SCAN+rVV10's own forces, to 0.03 eV/Å unless a doubt says otherwise, by our optimiser, in which a learned potential only chooses the next point. Each energy is then a single point with a search for lower electronic states, magnetic ones included. The values in HSE06-D3(BJ), rev-vdW-DF2, RPBE and ωB97M-V are such single points on r²SCAN+rVV10's structures, and not those methods' own minima or saddles. RPBE has no dispersion term, so can put a state that dispersion binds, as it does a large adsorbed molecule, far too high.", "search": "Each changed surface was searched with the potential PET-MAD-S 1.6, learned from r²SCAN without spin, with D3(BJ) added, in 432 relaxations from random starts, short hot dynamics, ligands placed anew and hops of anions. Only forms in which every ligand is whole and bonded to some metal atom or the new centre, and no other metal atom has moved by over 1.6 Å, were counted. Those counts include a deeper search, from new starts and with more moves of anions, for the surface with 1 Ta in place of its Ti atom, and 1 Cl adsorbed. Molecules' shapes and spins were searched with the learned potential OrbMol-v2. DFT relaxed the lowest one or few of each, and its own lowest is given. A lower form may exist."}, "known_errors": ["This sort of step hasn't been checked against measurements on surfaces.", "A search with twice the effort and another seed led DFT to a form of one of the changed surfaces over 0.1 eV lower in 11 of 46 repeated cases (by up to 1.33 eV). Those repeats were made without any deeper search. On halides, slabs with 1.5 to 2.1 times the atoms changed 12 cases' energies by 0.076 eV on average (2.1% of their mean size), and by at most 0.22. VASP, on the same structures and where it found the same total moments, changed 26 cases' energies by 0.035 eV on average (1.3% of their mean size), and by at most 0.18. A finer k-mesh changed 24 cases' energies by 0.007 eV on average (0.2% of their mean size), and by at most 0.08.", "With two or more ligands on the atom, one search alone can miss a far lower form. ", "Molecules and crystals passed our check of the changes between like cases, against measured or tabulated enthalpies, which include the vibrations that these energies lack. r²SCAN+rVV10's mean errors, with their shares of the enthalpies' mean size, were 0.17 eV (5%) for 19 sublimations of halides, 0.10 eV (9%) for 13 gaseous dimers and adducts, 0.31 eV (33%) for 9 gas reactions that each exchange two to four F for Cl (half of it from InF₃ alone) and 0.33 eV (35%) for 4 reactions that form gaseous acetylacetonates. In the first two groups its values mostly lie above the enthalpies. On r²SCAN+rVV10's structures the four shares were 4, 8, 50 and 52% in HSE06-D3(BJ); 11, 10, 39 and 46% in rev-vdW-DF2; 43, 42, 41 and 53% in RPBE; 4, 5, 35 and 24% in ωB97M-V.", "Energies are electronic ones, extrapolated to no smearing, with no zero-point, thermal or entropy terms and no spin–orbit coupling. They hold for this slab and coverage, and the slab's size wasn't varied for this case.", "These are differences between minima. No barrier was calculated, nor any decomposition of the ligands, and each gas is the one written molecule, though some would condense or form larger ones.", "A conversion counts from the free reagent and the bare surface, so it includes the binding of all that stays. The merely adsorbed reagent may lie far lower, so a negative value doesn't show that the oxide is etched."], "values": [{"quantity": "energy of the conversion", "definition": "[the starting surface] + TaCl₅ → [the surface with 1 Ta in place of its Ti atom, and 1 Cl adsorbed] + TiCl₄", "eV": {"r²SCAN+rVV10": -1.15, "HSE06-D3(BJ)": -1.18, "rev-vdW-DF2": -1.02, "RPBE": -0.8, "ωB97M-V": -1.2}, "agreement": "The 4 methods with dispersion agree on the sign, and span 0.18 eV, or 16% of r²SCAN+rVV10's value. RPBE, without dispersion, has the same sign as r²SCAN+rVV10."}], "states": {"about": "All of these are r²SCAN+rVV10's, unless a key names another method. An atom's number is its place in the cell, and a bonded neighbour is any atom within about 1.3 times the sum of the covalent radii. A slab's gap and edges are those of the whole thin slab at its k-points, surface states and underside included, so they aren't the material's own. Where a molecule has no bound empty level, its LUMO is a state of its box. The dipole is the whole cell's, and is positive where its positive end is on top. Numbers differ from state to state. Positions are those of the reacting atom, its ligands and their bonded neighbours, or of the atoms around a vacancy, with the vacuum along +z.", "each": [{"state": "the starting surface", "formula": "Ti₆₄O₁₂₈", "bonded_neighbours_Å": {"Ti181": "O149 1.77, O189 1.82, O173 1.97, O175 1.97, O164 2.03"}, "bonds_that_tie_it_to_the_surface_Å": {"Ti181": [1.77, 1.82, 1.97, 1.97, 2.03]}, "bader_charges_e": {"Ti181": 2.29}, "gap_eV": {"r²SCAN+rVV10": 2.84, "HSE06-D3(BJ)": 3.98}, "band_edges_from_the_vacuum_eV": {"r²SCAN+rVV10": {"highest_filled": -7.83, "lowest_empty": -4.99}, "HSE06-D3(BJ)": {"highest_filled": -8.55, "lowest_empty": -4.58}}, "dipole_e_Å": 0.01, "positions_Å": "O149 4.03 8.75 16.42; O164 6.37 7.03 17.39; O173 4.08 6.37 18.14; O175 6.32 9.41 18.14; Ti181 4.79 8.19 17.92; O189 3.51 9.14 18.80"}, {"state": "TaCl₅", "formula": "TaCl₅", "bonded_neighbours_Å": {"Ta1": "Cl5 2.27, Cl4 2.27, Cl6 2.27, Cl2 2.32, Cl3 2.32"}, "bader_charges_e": {"Ta1": 2.56, "Cl6": -0.5}}, {"state": "the surface with 1 Ta in place of its Ti atom, and 1 Cl adsorbed", "formula": "TaTi₆₃O₁₂₈Cl", "bonded_neighbours_Å": {"Ta192": "O188 1.89, O173 1.98, O175 1.98, O149 2.03, O164 2.09, Cl193 2.33"}, "bonds_that_tie_it_to_the_surface_Å": {"Ta192": [1.89, 1.98, 1.98, 2.03, 2.09]}, "ligands'_bonds_to_metal_atoms_Å": ["Cl: Cl193–Ta192 2.33"], "bader_charges_e": {"Ta192": 2.97, "Cl193": -0.58}, "gap_eV": {"r²SCAN+rVV10": 2.81, "HSE06-D3(BJ)": 3.85}, "band_edges_from_the_vacuum_eV": {"r²SCAN+rVV10": {"highest_filled": -8.08, "lowest_empty": -5.27}, "HSE06-D3(BJ)": {"highest_filled": -8.73, "lowest_empty": -4.88}}, "dipole_e_Å": -0.25, "positions_Å": "O149 4.00 8.78 16.55; O164 6.31 7.07 17.38; O173 4.01 6.37 18.11; O175 6.30 9.47 18.11; O188 3.36 9.25 18.90; Ta192 4.80 8.18 18.32; Cl193 5.47 7.69 20.49"}, {"state": "TiCl₄", "formula": "TiCl₄", "bonded_neighbours_Å": {"Ti1": "Cl3 2.17, Cl4 2.17, Cl5 2.17, Cl2 2.17"}, "bader_charges_e": {"Ti1": 2.03, "Cl2": -0.51, "Cl3": -0.51, "Cl4": -0.51, "Cl5": -0.51}, "homo_lumo_gap_eV": {"r²SCAN+rVV10": 4.08, "HSE06-D3(BJ)": 5.12}, "positions_Å": "Ti1 8.07 8.01 7.99; Cl2 9.58 6.68 7.18; Cl3 6.42 6.84 8.79; Cl4 8.94 9.21 9.58; Cl5 7.33 9.32 6.42"}]}, "run_times": ["r²SCAN+rVV10 relaxation in our DFT code, with the learned potential PET-MAD choosing the steps, 2 runs (192 to 193 atoms): 134 to 233 s each on 16 vCPUs (AMD EPYC, Intel Xeon).", "r²SCAN+rVV10 single point in our DFT code, with a search for lower electronic states, 2 runs (192 to 193 atoms): 296 to 455 s each on 16 vCPUs (AMD EPYC, Intel Xeon).", "search for low forms with the learned potential PET-MAD and D3(BJ), 4 runs (193 to 195 atoms): 2,767 to 7,698 s each on 16 vCPUs (AMD EPYC).", "search for low forms with the learned potential PET-MAD and D3(BJ) (192 atoms): 4,160 s on 32 vCPUs (AMD EPYC).", "rev-vdW-DF2 single point in our DFT code, with a search for lower electronic states, 2 runs (192 to 193 atoms): 201 to 353 s each on 16 vCPUs (AMD EPYC, Intel Xeon).", "RPBE single point in our DFT code, with a search for lower electronic states, 2 runs (192 to 193 atoms): 111 to 133 s each on 16 vCPUs (Intel Xeon).", "HSE06-D3(BJ) single point in our DFT code, with a search for lower electronic states (192 atoms): 30 s on one H200.", "ωB97M-V single point in our DFT code, with a search for lower electronic states (192 atoms): 55 s on one H200.", "search for a molecule's low forms with the learned potential OrbMol-v2, 2 runs (5 to 6 atoms): 12 to 16 s each on 8 vCPUs (AMD EPYC, Intel Xeon).", "r²SCAN+rVV10 relaxation of a molecule in our DFT code, with the learned potential OrbMol-v2 choosing the steps, 2 runs (5 to 6 atoms): 15 to 29 s each on 16 vCPUs (AMD EPYC).", "r²SCAN+rVV10 single point of a molecule in our DFT code, with a search for lower electronic states, 2 runs (5 to 6 atoms): 44 to 105 s each on 8 vCPUs (AMD EPYC).", "rev-vdW-DF2 single point of a molecule in our DFT code, with a search for lower electronic states, 2 runs (5 to 6 atoms): 27 to 66 s each on 8 vCPUs (AMD EPYC).", "RPBE single point of a molecule in our DFT code, with a search for lower electronic states, 2 runs (5 to 6 atoms): 11 to 36 s each on 8 vCPUs (AMD EPYC).", "HSE06-D3(BJ) single point of a molecule in our DFT code, with a search for lower electronic states (6 atoms): 8 s on one H200.", "ωB97M-V single point of a molecule in our DFT code, with a search for lower electronic states, 2 runs (5 to 6 atoms): 14 to 16 s each on one H200.", "HSE06-D3(BJ) single point in our DFT code, with a search for lower electronic states (193 atoms): 30 s on one H100.", "ωB97M-V single point in our DFT code, with a search for lower electronic states (193 atoms): 69 s on one H100.", "HSE06-D3(BJ) single point of a molecule in our DFT code, with a search for lower electronic states (5 atoms): 10 s on one H100."]}